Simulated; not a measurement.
{"formula": "LiNO3", "space_group": "R-3c", "property": "lattice thermal conductivity", "of": {"temperature_K": 300}, "method": {"name": "the phonons' Boltzmann equation with three-phonon, four-phonon and isotope scattering, and wave-like tunnelling between branches, on forces from r²SCAN", "program": "The DFT code, and phono3py 4.13, with our own scripts for the force constants, the four-phonon rates and the isotopes' scattering", "known_error": "In our test of r²SCAN near 300 K on 44 crystals that are bonded in three dimensions, it lay typically 13% above single crystals' measured values and 50% above polycrystals', and one in ten was off by a factor of 2. Our first tests had four-phonon rates from the quartic constants alone. With this record's method, on r²SCAN's or r²SCAN+rVV10's forces from the DFT code, 68 crystals' conductivities near 300 K lay a median of 12% above their measured values, and missed them by a factor of 1.3 on average. Most of those have no molecular ion."}, "notes": ["The crystal is taken as perfectly ordered, and any mixing of its elements on one kind of site, as in a solid solution, would usually lower the conductivity, and greatly if their masses differ widely.", "The conductivity is a mean over directions, for the perfect lattice as it is at 0 K, whether or not that survives to this temperature.", "The force constants were fitted to the forces in 96 randomly displaced supercells, with Born charges found by perturbation theory with r²SCAN.", "The strongest bonds set the cubic forces' share, which says little of a loosely held atom.", "The carriers' medians are weighted by the heat that each mode carries, and that of the free path needn't be the product of the other two. These medians follow whichever modes still carry the heat, so more scattering can raise them.", "Branches are counted from the lowest at each wavevector.", "The phonons' mesh has 1,089 wavevectors, and a listed mode's share of the heat is that of all its equivalent wavevectors together. The modes nearest Γ also stand for the longer waves that the mesh misses, so their shares, and those of the lowest frequencies, depend on the mesh.", "Tunnelling between branches is in the conductivity, and is left out of the shares of the heat and of the medians.", "Wavevectors q are in the reciprocal axes of the conventional cell.", "The remaining notes are on the crystal's structure and ground state.", "The gap in r²SCAN is typically 20 to 30% too narrow, by our tests."], "values": {"conductivity_W_per_m_K": 3.0, "conductivity_by_axis_W_per_m_K": {"a": 2.9, "b": 2.9, "c": 3.3}, "isotopically_pure_conductivity_W_per_m_K": 3.0, "conductivity_in_100_nm_grains_W_per_m_K": 2.8, "conductivity_by_axis_within_one_100_nm_grain_W_per_m_K": {"a": 2.7, "b": 2.7, "c": 3.0}, "frequency_below_which_heat_is_carried_in_100_nm_grains_cm-1": {"50%": 120, "90%": 218}, "percent_of_heat_by_the_lowest_three_branches_in_100_nm_grains": 63, "lattice_thermal_diffusivity_mm2_per_s": 1.1, "isochoric_heat_capacity_MJ_per_m3_K": 2.76, "heat_carriers": {"median_free_path_nm": 4.6, "median_speed_km_per_s": 3.0, "median_lifetime_ps": 1.6, "percent_of_heat_capacity_that_carries_half_the_heat": 4.0}, "frequency_below_which_heat_is_carried_cm-1": {"50%": 114, "90%": 215}, "percent_of_heat_by_frequency_cm-1": {"0 to 50": 11, "50 to 100": 30, "100 to 150": 28, "150 to 200": 17, "200 to 250": 7, "250 to 300": 1, "over 300": 5}, "percent_of_heat_by_branch": {"1": 20, "2": 24, "3": 22, "4": 7, "5": 6, "6": 4, "7 to 30": 17}, "modes_that_carry_the_most_heat": [{"branch": 3, "at": "q = (1/11, 0, 0)", "equivalent_wavevectors": 6, "frequency_cm-1": 51, "speed_km_per_s": 6.6, "lifetime_ps": 5.6, "percent_of_heat": 3.8}, {"branch": 3, "at": "q = (0, 0, 1/3)", "equivalent_wavevectors": 2, "frequency_cm-1": 41, "speed_km_per_s": 5.5, "lifetime_ps": 12, "percent_of_heat": 2.1}, {"branch": 2, "at": "q = (1/11, 0, 1/3)", "equivalent_wavevectors": 6, "frequency_cm-1": 40, "speed_km_per_s": 3.9, "lifetime_ps": 9.7, "percent_of_heat": 2.1}, {"branch": 3, "at": "q = (0, 1/11, 1/3)", "equivalent_wavevectors": 6, "frequency_cm-1": 58, "speed_km_per_s": 5.5, "lifetime_ps": 4.0, "percent_of_heat": 1.7}, {"branch": 2, "at": "q = (1/11, 0, 0)", "equivalent_wavevectors": 6, "frequency_cm-1": 30, "speed_km_per_s": 4.0, "lifetime_ps": 5.5, "percent_of_heat": 1.4}, {"branch": 3, "at": "q = (1/11, 1/11, 1/3)", "equivalent_wavevectors": 12, "frequency_cm-1": 90, "speed_km_per_s": 5.7, "lifetime_ps": 1.8, "percent_of_heat": 1.3}, {"branch": 1, "at": "q = (1/11, 0, 1/3)", "equivalent_wavevectors": 6, "frequency_cm-1": 34, "speed_km_per_s": 3.4, "lifetime_ps": 8.0, "percent_of_heat": 1.3}, {"branch": 2, "at": "q = (0, 1/11, 1/3)", "equivalent_wavevectors": 6, "frequency_cm-1": 40, "speed_km_per_s": 3.8, "lifetime_ps": 6.0, "percent_of_heat": 1.2}], "heat_capacity_weighted_anharmonic_linewidth_percent_of_frequency": 4.0, "cubic_forces_at_classical_thermal_displacements_percent_of_harmonic": 14, "four_phonon_percent_of_heat_carrying_phonons_scattering": 9, "tunnelling_percent_of_conductivity": 11}, "measured": ["Measured: thermal conductivity 1.35 W/(m K).", "Measured: thermal conductivity 1.37 W/(m K) (solid)."], "structure": {"cell": {"a": 4.676, "c": 14.959}, "sites": [["Li", "6b", 0, 0, 0], ["N", "6a", 0, 0, 0.25], ["O", "18e", 0.2675, 0, 0.25]], "relaxed_in": "r²SCAN", "starting_structure": "a calculated one from the Materials Project"}, "ground_state": {"method": "r²SCAN", "program": "dft", "energy_above_hull_meV_per_atom": 0, "magnetic_order": "none"}, "notes_on_the_results": {"notes": ["The isotopes' scattering is by Tamura's formula, with each atom's density of modes from our own sum over 33,333 wavevectors, in place of phono3py's widths.", "The four-phonon rates are our own sum of the golden rule. Beside the quartic constants, their amplitude has the cubic ones in second order, which cancel much of the quartic term where stiff bonds swing.", "Resonances, which the three-phonon rates already count, are subtracted from the four-phonon ones, and a rate that then falls below zero is set to zero.", "The conductivity along c may not be converged, since the mesh of phonons has no more wavevectors along c than the coarser one that checks it.", "The conductivity would be 12% higher without four-phonon scattering, and unchanged in the relaxation-time approximation.", "Our own correction for the longest sound waves, which phono3py's mesh samples poorly, gives 7% of the conductivity.", "The grains' walls are taken to scatter every phonon. The conductivity in grains includes 0.33 W/(m K) of tunnelling, which was calculated again with the walls' scattering added to the modes' widths. The values by axis within one grain include tunnelling.", "Tunnelling isn't calculated again for the mean values without four-phonon scattering and with one isotope of each element, but is held at 0.33 W/(m K).", "By the fitted force constants, the lowest optical mode at Γ is 137 cm⁻¹, moving the atoms mostly perpendicular to c, with 79% of its kinetic energy on O and 21% on N; and the lowest mode of the waves that double the cell, at q = (0, 0, 3/2), is 93 cm⁻¹, moving the atoms mostly perpendicular to c, with 73% of its kinetic energy on O and 21% on N. A mode can be low because its atoms are heavy, so these shares needn't show which atom is held most loosely.", "A separate calculation of its harmonic spectrum, by frozen waves, found no imaginary mode at its own wavevectors."]}, "run_times": {"this_property": ["Drawing of randomly displaced supercells: 1 s on 4 vCPUs (Intel Xeon).", "r²SCAN single point, 88 runs: from 7 s (30 atoms, 9 k-points) to 15 s (50 atoms, 9 k-points) on 4 vCPUs (AMD EPYC), summing to 17 min.", "r²SCAN single point, 12 runs (50 atoms, 12 k-points): 6 to 8 s each on 16 vCPUs (AMD EPYC), summing to 82 s.", "r²SCAN DFPT permittivity and Born charges with their ground state (10 atoms, 108 k-points, further k-points of its own for the field's response): 13 s on 4 vCPUs (AMD EPYC).", "phono3py and our own script, phonon Boltzmann transport with three-phonon scattering and randomly sampled four-phonon processes, after a fit of force constants to given forces (10 atoms, 1,089 three-phonon q-points): 19 min on 16 vCPUs (AMD EPYC).", "Together these used 6.5 vCPU-hours."]}}